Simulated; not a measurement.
{"film": "amorphous In–Zn oxide (In:Zn = 1:5)", "defect": "an oxygen vacancy", "method": "Plane-wave PAW DFT in VASP 6.6.1, with the potentials In_d, Ga_d_GW, Zn, O and H, at 450 eV, in a periodic amorphous cell of about 72 metal atoms, made self-consistent at the one k-point (¼, ¼, ¼). Each run begins with a rough one in PBEsol, which in a charged cell gives a BRMIX warning, as it starts from neutral atoms. Every run is a single point at a structure that r²SCAN relaxed in our DFT code, in a cell that a learned potential had quenched. A defect's structure is a minimum from a search about one site. It needn't be the lowest there, nor its charge the stable one. The cell has one defect for about 100 O, and a uniform background cancels any charge. Its O are matched to the perfect film's by the least movement, which also names any vacant site, and a distance from the defect is from the nearest of that site and its H. r²SCAN and LAK are meta-GGAs, and HSE06 is a screened hybrid. A shift is a core electron's binding energy, as XPS sees it, less its element's mean in the perfect cell. An initial-state shift has no hole, and is that of the depth of r²SCAN's 1s level, for the metals too. A shift with the hole comes from the cost in total energy of taking an electron from one atom's O 1s, In 3d, Ga 2p or Zn 2p shell and out of the cell, while the valence electrons relax, without spin, and the atoms and the other core electrons are held. That cost less the 1s level's depth is set against its mean over eight O, or two atoms of that metal, drawn at random from the perfect cell, and the difference is added to the initial-state shift. A defect's cell is aligned with the perfect one on the levels of the half of the atoms that lie furthest from the defect. The atoms described are any hydroxyl's O, the nearest metal to any H on metal and, where electrons are trapped, the nearby metal or pair of metals whose spheres gain most s electrons in r²SCAN. Beside an H, those must also match the metals that hold the electrons in our DFT code. If that leaves no O or no metal, the most changed one is added, which is that within 4 Å whose 1s level the defect moves most, up or down. In, Ga and Zn count as bonded to O within 2.65, 2.35 and 2.5 Å, and to H within 2.45, 2.2 and 2.25, and H to O within 1.3.", "film's_making": "The film is modelled by 6 cubic, periodic and stoichiometric cells of 150 atoms, with no surface and no hydrogen of their own. A learned potential cooled each from a melt, at 30 K/ps from 1,900 to 700 K, at no pressure. Most compositions were cooled more slowly, but those like this one then tend to crystallise. 2 more of this film's cells were dropped for beginning to crystallise. r²SCAN relaxed the cells to zero pressure, though a cube keeps a shear stress of about 1 GPa, and aged them: it put a vacancy (neutral, and +2) or a proton at each O, or a hydride beside each metal atom, relaxed, undid that and relaxed again, and kept any form that was over 0.04 eV lower with no O–O or metal–metal bond. A wider search can still find lower ones. A sputtered or ALD film isn't made so, and its structure may differ.", "known_errors": "An initial-state shift can have the wrong sign beside a defect: in our first 450 or so defects, r²SCAN's hole added 0.4 to 1.0 eV at a hydroxyl, and took 0.3 to 1.0 eV from a metal with trapped electrons, 0.2 ± 0.1 from a hydride's metal and 0.1 ± 0.2 from an O beside a vacancy. Beside a charged defect that was alone, with no free carriers, the shifts would be roughly 0.2 eV higher for each positive charge and lower for each negative one, which can be 100% of them, and that isn't added. The few drawn atoms leave the zero of the shifts with a hole unsure by about 0.04 eV, or 8% of a shift of 0.5 eV. In five defects' cells, a cutoff of 600 eV or four k-points moved r²SCAN's shifts by at most 0.01 eV, or 2% of their mean size. Between gases, such shifts were within about 5% of those of PySCF with all electrons, though each metal had only two or three gases. No larger cell was tried, and no second code has repeated a film.", "lab_check": "Against hydroxyls' measured O 1s shifts in eight crystalline hydroxides and oxyhydroxides, r²SCAN's were 14% (0.16 eV) off on average, mostly too small, which passes our bar of 25%. LAK's and HSE06's were 12% off. In amorphous InGaZnO₄, ZnGa₂O₄ and ZnAl₂O₄, seven separations of O 1s from a metal's line, less the same in that metal's own oxide, were 92% (0.23 eV) off in r²SCAN, which misses that bar, though the sources themselves scatter by 0.1 to 0.3 eV. The shifts of metal–metal bonds in GaSe and InSe had the right sign and were 33% too small, but are too few for a test. No shift at a vacancy or a hydride was checked.", "series": "XPS shifts: oxygen vacancies in amorphous In–Zn oxide (In:Zn = 1:5)", "cell": {"name": "cell 6, site 99", "atoms_with_no_defect": "In12 Zn60 O78", "side_Å": 12.22, "film's_density_g/cm³": 5.92}, "charge": "+2", "metals_about_the_vacant_site_in_the_perfect_film": "InZn3", "atoms_within_4_Å_of_the_defect_or_described_below,_by_their_numbers_in_this_cell,_xyz_in_Å": "the vacant site: 0.00 0.00 0.00; O 129: -1.64 -0.37 -0.18; Zn 22: -0.81 1.43 0.55; Zn 36: -0.53 -0.13 -1.85; O 124: 1.56 -0.54 -1.68; Zn 55: -1.29 -2.00 0.84; O 134: 0.69 2.41 -0.37; O 96: 2.24 0.23 1.41; In 3: 2.34 1.19 -0.70; O 145: -0.46 1.46 2.46; O 148: 0.52 -2.61 1.23; O 130: -1.02 1.73 -2.45; Zn 54: 1.13 0.50 3.01; In 9: 2.53 -1.86 1.15; O 146: -0.60 -1.78 -2.92; O 106: -2.38 2.57 0.48; Zn 37: 2.20 -2.33 -1.90; Zn 69: 0.62 2.78 -2.47; Zn 16: -3.50 -1.25 -0.72", "about_this_form": ["The perfect film here is a lower form of the cell, to which the search for this defect led, though the drawn atoms are the first form's.", "The film doesn't go back once this defect is undone, so its changes include a lasting rearrangement."], "atoms": [{"line": "O 1s of atom 124", "is": "the most changed O within 4 Å", "neighbours_(and_how_many_O_each_metal_has)": "Zn at 1.91 Å (3 O), Zn at 2.07 Å (4 O), Zn at 2.14 Å (4 O), In at 2.14 Å (5 O)", "from_the_defect_Å": 2.35, "in_the_perfect_film": "Zn at 1.96 Å (4 O), Zn at 2.08 Å (4 O), Zn at 2.08 Å (4 O), In at 2.09 Å (5 O)", "moved_from_there_Å": 1.28, "initial-state_shift_in_r²SCAN_eV": 0.86, "of_which_the_change_from_the_perfect_film_eV": 1.02, "shift_with_the_hole_eV": {"r²SCAN": 0.76, "LAK": 0.8, "HSE06": 0.83}}, {"line": "Zn 2p of atom 37", "is": "the most changed metal within 4 Å", "neighbours": "O at 1.89, 1.90 and 1.91 Å; nearest metal Zn at 2.85 Å", "from_the_defect_Å": 3.72, "in_the_perfect_film": "O at 1.94, 1.96, 1.96 and 2.04 Å; nearest metal Zn at 2.62 Å", "moved_from_there_Å": 0.04, "initial-state_shift_in_r²SCAN_eV": 1.02, "of_which_the_change_from_the_perfect_film_eV": 0.93, "shift_with_the_hole_eV": {"r²SCAN": 0.85, "LAK": 0.88, "HSE06": 0.94}}], "other_atoms_within_4_Å": {"columns": "the atom (and its neighbours), its distance from the defect in Å, its initial-state shift in r²SCAN, and the change in that from the perfect film, in eV", "rows": ["O 129 (Zn4) 1.69 0.56 0.37", "Zn 22 (4 O) 1.73 -0.02 0.22", "Zn 36 (4 O) 1.93 0.56 0.32", "Zn 55 (4 O) 2.53 -0.03 -0.09", "O 134 (InZn3) 2.53 0.53 0.11", "O 96 (In2Zn2) 2.65 0.59 0.29", "In 3 (5 O) 2.71 0.66 0.46", "O 145 (InZn3) 2.90 0.03 0.00", "O 148 (InZn3) 2.94 0.03 0.08", "O 130 (Zn4) 3.16 0.19 0.15", "Zn 54 (4 O) 3.25 -0.04 0.12", "In 9 (5 O) 3.34 0.06 0.10", "O 146 (Zn4) 3.47 0.46 0.29", "O 106 (InZn2) 3.53 -0.13 -0.14", "Zn 69 (4 O) 3.77 0.33 0.20", "Zn 16 (4 O) 3.78 0.23 0.45"]}, "initial-state_shifts_in_r²SCAN_of_the_cell's_77_O": {"mean_change_from_the_perfect_film_of_the_9_within_4_Å_eV": 0.24, "greatest_eV": {"here": 0.86, "at_the_same_sites_in_the_perfect_film": 0.7}, "number_over_+0.8_eV": {"here": 1, "at_the_same_sites_in_the_perfect_film": 0}}, "rough_addition_to_the_shifts_beside_the_defect_if_it_were_alone,_with_no_background_or_free_carriers,_as_a_point_charge_in_the_film's_calculated_static_permittivity_eV": 0.45, "mean_seconds_for_one_hole_on_16_vCPUs,_with_the_last_two_starting_from_r²SCAN's_orbitals": {"the start in PBEsol": 170, "r²SCAN": 270, "LAK": 464, "HSE06": 2229}, "run_times": ["r²SCAN ground state, with core levels and field gradients, in VASP, 2 runs (149 to 150 atoms): 358 to 494 s each on 16 vCPUs (AMD EPYC).", "single points with a core hole in r²SCAN, then LAK, then HSE06, in VASP, 2 runs (149 atoms): 2,809 to 3,460 s each on 16 vCPUs (AMD EPYC).", "LAK ground state, with core levels and field gradients, in VASP (149 atoms): 520 s on 16 vCPUs (AMD EPYC).", "HSE06 ground state, with core levels and field gradients, in VASP (149 atoms): 2,627 s on 16 vCPUs (AMD EPYC)."]}